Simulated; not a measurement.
{"formula": "Mg2HfNb3N6", "space_group": "C2/m", "property": "relaxed structure and formation energy", "method": {"name": "r²SCAN", "program": "dft", "known_error": "On compounds other than oxides and halides in our tests, it missed measured formation enthalpies by 0.06 eV per atom and volumes by 1.6% on average. Its competing phases and elements may have used any of our builds. Put on one zero, their energies agreed within 0.13 meV per atom in nine of ten, but about one magnetic run in fifty ended in another state."}, "notes": ["A learned potential took the relaxation's first steps, and DFT finished it. No distortion of lower symmetry was looked for, except any that an order of spins or orbitals brings, so the crystal may be unstable against one.", "The values with spin–orbit coupling rest on a further run, with no atom moved. All the others leave it out.", "The hull is built from a list of measured and predicted phases of these elements, in the same method. Most of those were relaxed by a learned potential and then loosely by DFT, which in a few left the potential's cell as it was.", "In our tests the cohesive energies of 22 transition metals missed by 0.4 eV per atom on average, and a compound carries its elements' errors in proportion.", "The states at the Fermi level are averaged over about 0.1 eV.", "A label such as Nb1 counts that element's sites, in the structure's order.", "The formation energy is relative to hcp Mg, hcp Hf, bcc Nb and N₂ molecules.", "Our list of phases has no other structure of this formula, so none was compared."], "structure": {"cell": {"a": 5.326, "b": 9.225, "c": 5.479, "beta": 108.42}, "sites": [["Mg", "4g", 0, 0.3349, 0], ["Hf", "2a", 0, 0, 0], ["Nb", "2d", 0, 0.5, 0.5], ["Nb", "4h", 0, 0.1827, 0.5], ["N", "4i", 0.2485, 0, 0.7398], ["N", "8j", 0.2478, 0.1679, 0.2418]], "relaxed_in": "r²SCAN", "before_relaxation": {"source": "a calculated one from the Alexandria database", "space_group": "C2/m", "cell": {"a": 5.356, "b": 9.29, "c": 5.524, "beta": 108.47}, "sites": [["Mg", "4g", 0, 0.3349, 0], ["Hf", "2a", 0, 0, 0], ["Nb", "2d", 0, 0.5, 0.5], ["Nb", "4h", 0, 0.1813, 0.5], ["N", "4i", 0.2486, 0, 0.7427], ["N", "8j", 0.2473, 0.1677, 0.2409]]}}, "values": {"formation_energy_eV_per_atom": -1.394, "energy_above_hull_meV_per_atom": 86, "cohesive_energy_eV_per_atom": 6.21, "band_gap_eV": 0.0, "states_at_fermi_level_per_eV_per_atom": 0.28, "unenhanced_sommerfeld_coefficient_mJ_per_K2_per_mol_of_atoms": 0.67, "density_g_per_cm3": 7.67, "volume_Å3_per_atom": 10.64, "magnetic_order": "none", "formation_energy_with_spin_orbit_eV_per_atom": -1.393, "band_gap_with_spin_orbit_eV": 0.0, "states_at_fermi_level_with_spin_orbit_per_eV_per_atom": 0.28, "dimensions_of_bonding": 3, "is_polar": false, "nearest_neighbours_Å": {"Nb–N": 2.12, "Mg–N": 2.16, "Hf–N": 2.19}, "neighbours": {"Mg": "6 N (2 at 2.16, 2 at 2.18 and 2 at 2.22 Å) [MgN₆ octahedron]", "Hf": "6 N (4 at 2.19 and 2 at 2.23 Å), 6 Mg (4 at 3.07 and 2 at 3.09 Å) and 6 Nb (2 at 3.16 and 4 at 3.22 Å) [HfN₆ octahedron]", "Nb1": "6 N (2 at 2.15 and 4 at 2.24 Å), 6 Nb (2 at 2.93 and 4 at 3.15 Å), 4 Mg at 3.13 Å and 2 Hf at 3.16 Å [NbN₆ octahedron]", "Nb2": "6 N (2 at 2.12, 2 at 2.22 and 2 at 2.29 Å), 6 Nb at 2.93 to 3.37 Å, 4 Mg (2 at 3.08 and 2 at 3.16 Å) and 2 Hf at 3.22 Å [NbN₆ octahedron, angles 85 to 99°]", "N1": "3 Nb (1 at 2.15 and 2 at 2.29 Å), 2 Mg at 2.22 Å and 1 Hf at 2.23 Å", "N2": "3 Nb (1 at 2.12, 1 at 2.22 and 1 at 2.24 Å), 2 Mg at 2.16 and 2.18 Å and 1 Hf at 2.19 Å"}, "shortest_distances_of_other_pairs_Å": {"Mg–Mg": 3.05}, "lowest_mixture_of_other_formulas": [{"formula": "MgNb2N3", "space_group": "P6_3/mcm", "share_of_atoms": 0.75, "formation_energy_eV_per_atom": -1.381, "structure_is_from": "our own calculations"}, {"formula": "MgHf3N4", "space_group": "Pm-3m", "share_of_atoms": 0.167, "formation_energy_eV_per_atom": -1.826, "structure_is_from": "Alexandria"}, {"formula": "MgHfN2", "space_group": "I4_1/amd", "share_of_atoms": 0.083, "formation_energy_eV_per_atom": -1.68, "structure_is_by_analogy": true}], "energy_above_that_mixture_meV_per_atom": 86}, "notes_on_the_results": {"notes": ["Through its 6 N, Mg shares edges with 3 Mg, 3 Hf and 6 Nb, and corners with 6 Nb. Through its 6 N, Hf shares edges with 6 Mg and 6 Nb, and corners with 6 Nb. Through its 6 N, each Nb shares edges with 4 Mg, 2 Hf and 6 Nb, and corners with 4 Mg and 2 Hf.", "No lower state came from starting with parallel spins."]}, "run_times": {"relaxation_and_ground_state": ["The learned potential PET-MAD, first guess at the structure, which DFT may not use (12 atoms): 14 s on 4 vCPUs (Intel Xeon).", "r²SCAN single point, 2 runs (12 atoms): 11 s (80 k-points, spin-polarised) and 12 s (256 k-points, light settings) on 4 vCPUs (AMD EPYC).", "r²SCAN single point, 3 runs (12 atoms): from 8 s (256 k-points, spin-polarised, light settings) to 11 s (800 k-points) on 16 vCPUs (AMD EPYC), summing to 29 s.", "r²SCAN relaxation, 2 runs (12 atoms): 12 s (288 k-points, 6 steps) and 21 s (800 k-points, 4 steps) on 16 vCPUs (AMD EPYC).", "r²SCAN single point with band energies (12 atoms, 360 k-points, bands at 498 k-points): 16 s on 16 vCPUs (AMD EPYC).", "r²SCAN single point with density of states (12 atoms, 180 k-points, 1,440-point k-mesh for the density of states): 5 s on 16 vCPUs (AMD EPYC).", "r²SCAN+SOC single point with density of states (12 atoms, 180 k-points, 1,440-point k-mesh for the density of states): 35 s on 16 vCPUs (AMD EPYC).", "Together these used 34 vCPU-minutes."]}}